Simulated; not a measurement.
{"formula": "Cs3KHg2Cl8", "space_group": "P-3m1", "property": "band gap", "method": {"name": "HSE06, without phonons or spin–orbit coupling, but for the values that name the coupling", "program": "dft"}, "notes": ["The change that spin–orbit coupling makes to the gap is from HSE06 made self-consistent with it."], "structure": {"cell": {"a": 7.531, "c": 9.934}, "sites": [["Cs", "1a", 0, 0, 0], ["Cs", "2d", "1/3", "2/3", 0.3981], ["K", "1b", 0, 0, 0.5], ["Hg", "2d", "1/3", "2/3", 0.8276], ["Cl", "2d", "1/3", "2/3", 0.0679], ["Cl", "6i", 0.167, 0.833, 0.6961]], "relaxed_in": "r²SCAN+rVV10", "starting_structure": "a calculated one from the Alexandria database"}, "values": {"band_gap_eV": 4.47, "gap_type": "direct", "valence_top_at": "Γ", "conduction_bottom_at": "Γ", "least_direct_gap_eV": 4.47, "band_gap_with_spin_orbit_eV": 4.41, "least_direct_gap_with_spin_orbit_eV": 4.41}, "ground_state": {"method": "r²SCAN+rVV10", "program": "dft", "energy_above_hull_meV_per_atom": 57, "band_gap_eV": 3.57, "band_gap_with_spin_orbit_eV": 3.52, "magnetic_order": "none"}, "notes_on_the_results": {"on_the_method": {"known_error": "In our tests on ten ionic halides to which it gave 4 to 6 eV, HSE06 was 1.1 to 2.6 eV narrower than the measured band gap."}}, "run_times": {"this_property": ["HSE06 single point with band energies (14 atoms, 18 k-points, bands at 2 k-points): 27 s on 16 vCPUs (Intel Xeon).", "HSE06 single point (14 atoms, 9 k-points): 9 s on 16 vCPUs (Intel Xeon).", "HSE06+SOC single point (14 atoms, 9 k-points): 77 s on 16 vCPUs (Intel Xeon).", "Together these used 30 vCPU-minutes."]}}